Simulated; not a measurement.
{"material": "amorphous Bi₆₃Pb₃₇ oxide", "nominal_atomic_percent": {"Bi": 27.21, "O": 56.8, "Pb": 15.98}, "how_its_cells_were_made": "The learned potential PET-MAD-S 1.6 cooled 6 melts of about 100 atoms (starting temperature 3700 to 4500 K) at 81 to 98 K/ps, with its pressure corrected to DFT's, to 45% of their starting temperature, and then to 300 K in a few ps. VASP, in r²SCAN+rVV10 without spin, then relaxed each glass's atoms and volume at 0 K. Springs kept the hot anions from pairing. So fast a quench leaves more disorder than a real glass has, and the composition may really crystallise or unmix.", "cell": "Number 2 of 6. One cell's values scatter about the glass's.", "atoms_in_the_cell": {"Bi": 26, "O": 55, "Pb": 16}, "structure": {"method": "A learned potential's quench, last relaxed in r²SCAN+rVV10 by our DFT code.", "cubic_cell_side_angstrom": 12.429, "positions_angstrom": {"Bi": [[5.68, 2.89, 0.24], [3.99, 0.63, 10.78], [9.08, 5.97, 8.96], [4.98, 6.7, 1.06], [6.19, 7.89, 9.27], [1.52, 10.65, 10.07], [5.41, 11.24, 8.59], [0.44, 12.41, 5.37], [4.7, 3.23, 3.58], [3.93, 1.04, 6.42], [6.93, 2.27, 7.38], [2.03, 0.12, 1.33], [3.97, 5.25, 9.88], [12.33, 5.99, 7.66], [1.92, 4.86, 0.81], [2.03, 6.83, 4.18], [5.27, 10.14, 0.11], [8.5, 5.58, 12.12], [11.53, 2.63, 1.7], [0.53, 3.41, 4.7], [10.88, 3.43, 10.66], [2.73, 8.41, 7.51], [9.3, 9.68, 9.82], [8.17, 0.86, 10.64], [9.7, 4.79, 5.83], [2.22, 8.95, 1.03]], "O": [[9.53, 5.43, 1.54], [4.38, 1.19, 3.57], [6.03, 0.35, 6.97], [6.7, 2.16, 1.92], [7.05, 7.23, 7.46], [10.28, 10.74, 8.07], [1.3, 8.67, 3.53], [10.85, 0.27, 5.86], [3.48, 2.62, 7.83], [3.11, 6.28, 2.08], [10.6, 3.43, 4.47], [6.52, 6.21, 2.98], [4.07, 3.44, 1.45], [1.57, 7.14, 6.38], [0.52, 11.45, 7.37], [3.59, 12.35, 8.38], [5.5, 8.65, 2.1], [0.16, 1.06, 0.8], [10.58, 4.6, 7.93], [3.55, 7.01, 8.79], [3.88, 7.58, 4.8], [8.91, 3.64, 11.42], [8.63, 0.81, 8.55], [10.06, 7.54, 8.0], [11.95, 11.28, 10.32], [5.93, 5.91, 10.05], [4.97, 0.59, 0.32], [5.31, 2.76, 5.96], [1.25, 9.19, 11.57], [0.48, 4.05, 2.55], [2.11, 12.27, 11.66], [0.11, 1.57, 3.71], [6.07, 0.37, 9.8], [11.59, 5.79, 5.69], [7.66, 10.12, 8.55], [0.55, 6.51, 0.73], [11.98, 3.78, 12.39], [11.19, 8.45, 1.44], [8.71, 11.33, 11.08], [0.91, 10.75, 1.58], [10.42, 5.79, 10.62], [10.36, 1.27, 11.1], [8.61, 6.66, 4.87], [6.56, 8.57, 4.81], [8.05, 7.79, 10.24], [4.35, 10.93, 10.64], [1.16, 1.69, 6.34], [3.59, 10.67, 1.24], [2.87, 3.63, 4.6], [8.34, 2.27, 5.92], [1.32, 4.37, 7.52], [0.95, 8.82, 8.59], [6.88, 4.61, 0.8], [3.41, 5.74, 11.78], [4.23, 8.38, 12.15]], "Pb": [[7.88, 4.36, 2.81], [11.89, 9.53, 7.0], [8.52, 11.65, 6.91], [8.61, 8.4, 6.32], [11.06, 11.91, 12.27], [1.39, 2.39, 8.45], [6.08, 6.41, 5.29], [5.88, 0.18, 2.37], [11.38, 6.37, 2.46], [9.63, 1.39, 4.36], [4.7, 9.5, 4.01], [7.78, 8.03, 2.97], [11.79, 7.81, 11.75], [11.29, 0.29, 8.56], [11.88, 9.83, 2.98], [3.53, 4.51, 6.6]]}}, "density": {"method": "The volume that VASP's r²SCAN+rVV10 gave after the learned potential's quench.", "known_error": "It was 4% from the measured density (root mean square) in 45 oxide glasses and dense films.", "g_per_cm3": 8.33}, "thermal_conductivity": {"method": "Calculated by the harmonic theory of Allen and Feldman, in r²SCAN+rVV10 without spin, by our plane-wave PAW DFT code. That relaxed the cell's atoms again at its volume, to 0.003 eV/Å, and found its force constants by perturbation theory, at 500 eV and Γ. They were interpolated to 4×4×4 wavevectors, with the long-ranged forces of the Born charges. A mode's diffusivity sums its couplings to the others by the heat flux, and we gave that sum's delta function a Gaussian's standard deviation of 0.64 meV, which is four spacings of the lower half of the modes. The modes have Bose–Einstein statistics, and the structure is frozen at every temperature. Anharmonicity, the long free paths of sound waves, any electrons' heat and a film's interfaces are left out.", "known_error": "It usually reads low, and it failed its check on films. For about 55 bulk oxide glasses at room temperature, it gave a median 0.8 of the measured value, and 0.65 to 1.1 for eight in ten. About a quarter of those were measured as diffusivities, which we multiplied by our own heat capacities. For 19 oxide and nitride films the median was 0.8 too, but that range was 0.5 to 1.6, and it predicted the changes between one laboratory's films no better than assuming none. In–Zn and In–Ga–Zn oxides read 0.45 to 0.75, and no oxide of Hf or Zr could be checked. Other temperatures are nearly unchecked, and the cold values can be much lower still, as Si₃N₄'s was at 100 K.", "at_300_k_w_per_m_k": 0.396, "along_x_y_and_z_at_300_k_w_per_m_k": [0.4, 0.386, 0.403], "by_temperature_w_per_m_k": {"100 K": 0.23, "150 K": 0.297, "200 K": 0.343, "250 K": 0.375, "300 K": 0.396, "400 K": 0.421, "500 K": 0.435, "600 K": 0.442}}, "dielectric_response": {"method": "Perturbation theory in r²SCAN+rVV10 by our DFT code, on a shifted 2×2×2 mesh, with the ions' part from the harmonic modes at Γ. One soft mode can dominate that part in a cell.", "known_error": "These weren't themselves checked against measurements. In 356 oxide cells both constants were a median 2% above those of a method in VASP, whose static constant erred by about 25% against measured oxides. That one was 1.6 to 1.8 times too high for five of nine films with much La or Zr, and only 0.4 to 0.6 of the four highest measured constants, those of Nb₂O₅, SrTa₂O₆, LaLuO₃ and a bismuth borate.", "electronic_dielectric_constant": 5.25, "static_dielectric_constant": 30.0, "mean_born_charges_e": {"Bi": 3.75, "O": -2.58, "Pb": 2.77}}, "run_times": ["r²SCAN+rVV10 relaxation, perturbation theory with a field and Allen–Feldman sums in our DFT code (97 atoms): 924 s on 16 vCPUs (AMD EPYC)."]}